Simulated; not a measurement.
{"formula": "SbH", "space_group": "C2/m", "property": "band gap", "method": {"name": "HSE06, without phonons or spin–orbit coupling, but for the values that name the coupling", "program": "dft", "known_error": "In our tests on 150 semiconductors to which it gave 1 to 4 eV, HSE06 missed the measured gap by 0.3 eV on average, and was up to about 1 eV too narrow in ionic ones."}, "notes": ["HSE06's band edges were sought on its k-mesh, at points where the ground state's bands lie at or near their edges, and where its own levels pointed to a narrower gap. So a place that symmetry doesn't fix is usually taken from those bands, and is only rough.", "The change that spin–orbit coupling makes to the gap is from HSE06 made self-consistent with it.", "In our tests on 16 gaps under 4 eV, HSE06 with the coupling was 0.2 eV narrower than measured on average, and it can be 1 eV narrower in an ionic crystal.", "Coordinates of k are in the reciprocal axes of the conventional cell."], "structure": {"cell": {"a": 7.058, "b": 4.076, "c": 7.769, "beta": 106.09}, "sites": [["Sb", "4i", 0.1999, 0, 0.1085], ["H", "4i", 0.0359, 0, 0.4726]], "relaxed_in": "r²SCAN+rVV10", "starting_structure": "a calculated one from the Alexandria database"}, "values": {"band_gap_eV": 1.75, "gap_type": "indirect", "valence_top_at": "Γ", "conduction_bottom_at": "near k = (0.6, 0, −0.67)", "least_direct_gap_eV": 2.36, "least_direct_gap_at": "Γ", "band_gap_with_spin_orbit_eV": 1.45, "least_direct_gap_with_spin_orbit_eV": 1.97}, "ground_state": {"method": "r²SCAN+rVV10", "program": "dft", "energy_above_hull_meV_per_atom": 72, "band_gap_eV": 1.47, "band_gap_with_spin_orbit_eV": 1.2, "magnetic_order": "none"}, "run_times": {"this_property": ["HSE06 single point with band energies, 2 runs (4 atoms): 5 s (144 k-points, bands at 8 k-points) and 6 s (32 k-points, bands at 2 k-points) on 16 vCPUs.", "HSE06+SOC single point with band energies (4 atoms, 32 k-points, bands at 2 k-points): 23 s on 16 vCPUs (Intel Xeon).", "Together these used 9.1 vCPU-minutes."]}}